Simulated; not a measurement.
{"formula": "Tl2MoCl6", "space_group": "I4/mmm", "property": "lattice thermal conductivity", "of": {"temperature_K": 300}, "method": {"name": "harmonic phonons by finite displacements in r²SCAN+U+rVV10", "program": "Our DFT code for the forces and phonopy 4.13 for the interpolation, with our own scripts for the force constants and sums", "known_error": "In our tests of r²SCAN, 11 of 136 crystals with a measured structure had an imaginary mode, and in 7 crystals whose lowest mode was at 20i to 73i cm⁻¹, VASP's lay within 9 cm⁻¹ of it."}, "notes": ["Its magnetic state has less symmetry than its space group, as has any distortion that comes with it, which can split modes, and where it makes two kinds of one named point, the softer is listed.", "The vibrations are calculated without spin–orbit coupling, which can shift them with such heavy atoms.", "The remaining notes are on the crystal's structure and ground state.", "r²SCAN+U+rVV10 can choose the wrong magnetic order, or give one to a crystal that really has none.", "With a U, an order of the d orbitals can distort a crystal far more than it really does."], "caution": "Some of these results are doubtful; see the notes after them.", "structure": {"cell": {"a": 6.79, "c": 10.158}, "sites": [["Tl", "4d", 0, 0.5, 0.25], ["Mo", "2a", 0, 0, 0], ["Cl", "4e", 0, 0, 0.2392], ["Cl", "8h", 0.247, 0.247, 0]], "relaxed_in": "r²SCAN+U+rVV10 (U = 2.7 eV on Mo)", "starting_structure": "a calculated one from the Materials Project"}, "values": {"conductivity_W_per_m_K": null}, "ground_state": {"method": "r²SCAN+U+rVV10", "program": "our DFT code", "energy_above_hull_meV_per_atom": 0, "magnetic_order": "antiferromagnetic"}, "notes_on_the_results": {"notes": ["No conductivity was calculated, since the Boltzmann equation needs every phonon to be real.", "There are imaginary modes at 2 of the 6 wavevectors that were calculated. The lowest calculated mode is 28i cm⁻¹ at Γ. It has 100% of its kinetic energy on Cl, and moves the atoms mostly perpendicular to c. Cl moves furthest. So the crystal would distort at 0 K, unless zero-point motion prevents it. Heat can make such a structure stable, which harmonic phonons can't show.", "Its d or f orbitals are ordered, and how its modes split depends on which of their states the search found.", "The remaining notes are on the crystal's structure and ground state.", "The crystal's relaxation began in space group Fm-3m with 9 atoms in the primitive cell, and didn't keep that symmetry.", "The gap in r²SCAN+U+rVV10 may be too narrow, but a U on Mo or W can also open a gap in a crystal that is really a metal."]}, "run_times": {"this_property": ["Our DFT code, r²SCAN+U+rVV10 single point, 78 runs (spin-polarised): from 28 s (18 atoms, 108 k-points) to 2.2 min (36 atoms, 54 k-points) on 16 vCPUs (AMD EPYC), summing to 2.0 h.", "Our DFT code, PBEsol+U single point, 4 runs (18 atoms, spin-polarised): from 9 s (12 k-points, light settings) to 15 s (24 k-points) on 4 vCPUs (AMD EPYC), summing to 48 s.", "Our DFT code, PBEsol+U single point (18 atoms, 96 k-points, spin-polarised): 17 s on 16 vCPUs (AMD EPYC).", "Our DFT code, PBEsol+U search for the lowest filling of the orbitals, 2 runs (18 atoms, 8 k-points, spin-polarised, light settings): 9 to 90 s each on 4 vCPUs (AMD EPYC).", "Our DFT code, PBEsol+U relaxation, 2 runs (18 atoms, spin-polarised): 14 s (36 k-points, 6 steps) and 16 s (90 k-points, 2 steps) on 16 vCPUs (AMD EPYC).", "Our DFT code, PBEsol+U single point with band energies, 2 runs (18 atoms, 90 k-points, spin-polarised): 22 s (bands at 40 k-points) and 29 s (bands at 97 k-points) on 16 vCPUs (AMD EPYC).", "Our DFT code, PBEsol+U DFPT permittivity and Born charges with their ground state (18 atoms, 60 k-points, further k-points of its own for the field's response, spin-polarised): 4.0 min on 16 vCPUs (AMD EPYC).", "phonopy, phonon spectrum and thermal properties from given force constants (9 atoms): 3 s on 4 vCPUs (AMD EPYC).", "phonopy, phonon density of states from given force constants (9 atoms): 3 s on 4 vCPUs (AMD EPYC).", "Together these used 33 vCPU-hours."]}}